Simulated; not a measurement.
{"formula": "NaCa2C3H", "space_group": "P4/mbm", "property": "refractive index and optical absorption", "method": {"name": "r²SCAN by independent particles, moved to HSE06's gap, without excitons, local fields, phonons or spin–orbit coupling", "program": "dft", "known_error": "In our tests on 54 crystals with direct gaps over 1.2 eV, it missed the refractive index measured below the gap by 3% on average, while Abbe numbers were about a quarter too high, and absorption near the edge was often only half the measured."}, "notes": ["Local fields, which are strong in a molecule or a molecular ion, would lower the index most along its bonds, and can halve the birefringence.", "The onsets share the error of HSE06's gap. In our tests on 150 semiconductors to which it gave 1 to 4 eV, HSE06 missed the measured gap by 0.3 eV on average, and was up to about 1 eV too narrow in ionic ones.", "The remaining notes are on the crystal's structure and ground state.", "The gap in r²SCAN is typically 20 to 30% too narrow, by our tests."], "values": {"refractive_index_at_long_wavelengths": 2.41, "electronic_permittivity": 5.83, "refractive_index_at_589_nm": 2.66, "refractive_index_at_589_nm_by_polarisation": {"across c": 2.74, "along c": 2.48}, "birefringence_at_long_wavelengths": 0.225, "birefringence_at_589_nm": 0.264, "abbe_number": null, "onset_of_direct_absorption_at_1_per_μm_eV": 2.6, "onset_above_band_gap_eV": 0.53, "onset_of_direct_absorption_at_10_per_μm_eV": 2.99, "direct_absorption_at_589_nm_per_μm": 0, "efficiency_of_an_ideal_solar_cell_0.5_μm_thick_by_direct_absorption_percent": 8.1}, "structure": {"cell": {"a": 6.916, "c": 3.88}, "sites": [["Na", "2a", 0, 0, 0], ["Ca", "4h", 0.1805, 0.6805, 0.5], ["C", "2d", 0, 0.5, 0], ["C", "4g", 0.3643, 0.8643, 0], ["H", "2b", 0, 0, 0.5]], "relaxed_in": "r²SCAN", "starting_structure": "a calculated one, made by putting other elements into a structure from the Materials Project or the Crystallography Open Database and relaxing it with the learned potential PET-OMat"}, "ground_state": {"method": "r²SCAN", "program": "dft", "energy_above_hull_meV_per_atom": 32, "magnetic_order": "none"}, "notes_on_the_results": {"notes": ["Every transition is moved up by 0.53 eV, which makes the least direct gap 2.58 eV, as in HSE06. The band gap in HSE06 is 2.07 eV, and without phonons nothing is absorbed between the two.", "The transition across r²SCAN's least direct gap, at Γ, is forbidden or nearly so: its Kane energy 2|p|²/m is under 0.01 eV. The first transition at that point whose mean Kane energy is 1 eV or more lies 0.23 eV higher.", "The polarisations' onsets lie close together: their spread, from where one reaches 1 per μm to where all do, is 0.04 eV.", "Up to 10 eV, the mean ε₂, smoothed by 0.1 eV, has peaks of 12 at 4.4 eV, 4.3 at 6.7 eV and 4.3 at 7.4 eV.", "The mean index rises by 0.3160 from 656 to 486 nm, for an Abbe number of 5.3, which doesn't count, since the crystal absorbs at or near those wavelengths.", "Sunlight (AM1.5G) offers 13.0 mA/cm² above the band gap of 2.07 eV, of which a film 500 nm thick on a mirror, with no reflection at its front, absorbs 5.1 by direct transitions. With only the radiative loss of a perfect absorber with that gap, a film's efficiency would be 8.1%. With so indirect a gap a real film also absorbs with a phonon's help, as silicon does, and could be far more efficient."]}, "run_times": {"this_property": ["HSE06 single point with band energies (14 atoms, 54 k-points, bands at 5 k-points): 10 s on 16 vCPUs (Intel Xeon).", "r²SCAN single point with independent-particle optics (14 atoms, 80 k-points, 20-point k-mesh for the optics, 103 bands, k·p interpolation between the k-points): 40 s on 4 vCPUs (Intel Xeon).", "r²SCAN single point with independent-particle optics (14 atoms, 80 k-points, 1 k-point for the optics, 41 empty bands): 12 s on 4 vCPUs (Intel Xeon).", "Together these used 6.1 vCPU-minutes."]}}